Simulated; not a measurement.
{"formula": "CaYAlO4", "space_group": "I4mm", "property": "Seebeck coefficient against doping and temperature", "of": {"carriers": "holes"}, "method": {"name": "Boltzmann equation at a constant relaxation time, on HSE06's bands with spin–orbit coupling, as our own script fitted them to its levels and r²SCAN's", "program": "The DFT code and BoltzTraP2 26.3.1", "known_error": "In our only tests with gaps over 1 eV in r²SCAN, on three oxides and TiCoSb, whose gaps reach 2.2 eV, it fell short of all 14 measured coefficients, typically by a third."}, "notes": ["BoltzTraP2 interpolated the bands from 157 k-points that symmetry leaves distinct, and misses further points near the edges by about 1 meV.", "Each mass is that of one parabolic band with as many holes and the same conductivity or Seebeck coefficient.", "While one sign of carrier conducts, the coefficient depends on how the relaxation time changes with energy, and not on its length. The second set of values has scattering in proportion to the density of states, which in doped crystals missed measurements by more, nearly always falling short, and sometimes had the wrong sign.", "Doping only moves the Fermi level in the static crystal's bands, which is crude at 10²¹ per cm³. Phonon drag and polarons are left out, and whether the crystal can be so doped or so heated isn't calculated.", "The remaining notes are on the crystal's structure and ground state.", "The gap in r²SCAN is typically 20 to 30% too narrow, by our tests."], "caution": "Some of these results are doubtful; see the notes after them.", "values": {"net_doping_per_cm3": [1e+18, 1e+19, 1e+20, 1e+21], "seebeck_coefficient_microvolt_per_K": {"300 K": [596, 398, 200, 62], "600 K": [678, 480, 284, 128], "900 K": [752, 554, 359, 187]}, "seebeck_coefficient_with_scattering_by_density_of_states_microvolt_per_K": {"300 K": [586, 387, 189, -8], "600 K": [633, 434, 235, 40], "900 K": [676, 478, 279, 88]}, "seebeck_coefficient_by_axis_microvolt_per_K": {"a": {"300 K": [595, 396, 199, 47], "600 K": [667, 468, 272, 108], "900 K": [734, 536, 340, 167]}, "c": {"300 K": [1097, 900, 680, 228], "600 K": [942, 743, 535, 264], "900 K": [904, 706, 504, 283]}}, "conductivity_over_relaxation_time_1e18_per_ohm_m_s": {"300 K": [0.025, 0.25, 2.4, 20], "600 K": [0.022, 0.22, 2.2, 18], "900 K": [0.018, 0.18, 1.8, 15]}, "conductivity_over_relaxation_time_by_axis_1e18_per_ohm_m_s": {"a": {"300 K": [0.037, 0.37, 3.6, 28], "600 K": [0.032, 0.32, 3.1, 24], "900 K": [0.024, 0.24, 2.3, 19]}, "c": {"300 K": [0.00014, 0.0014, 0.02, 5.0], "600 K": [0.0027, 0.028, 0.31, 7.4], "900 K": [0.0058, 0.058, 0.61, 7.9]}}, "fermi_level_below_the_valence_band_top_eV": {"300 K": [-0.13, -0.07, 0.0, 0.15], "600 K": [-0.3, -0.18, -0.05, 0.12], "900 K": [-0.5, -0.32, -0.14, 0.07]}, "conductivity_mass_in_electron_masses": {"300 K": [1.1, 1.1, 1.2, 1.4], "600 K": [1.3, 1.3, 1.3, 1.5], "900 K": [1.6, 1.6, 1.6, 1.9]}, "seebeck_mass_in_electron_masses": {"300 K": [2.2, 2.2, 2.1, 2.1], "600 K": [2.1, 2.1, 2.1, 2.5], "900 K": [2.5, 2.5, 2.5, 2.9]}, "highest_power_factor_over_relaxation_time_1e10_W_per_m_K2_s": {"300 K": 10, "600 K": 30, "900 K": 53}, "doping_at_that_power_factor_per_cm3": {"300 K": 1e+20, "600 K": 1e+21, "900 K": 1e+21}, "seebeck_coefficient_at_that_power_factor_microvolt_per_K": {"300 K": 168, "600 K": 128, "900 K": 187}, "gap_of_these_bands_eV": 5.14}, "structure": {"cell": {"a": 3.639, "c": 11.803}, "sites": [["Ca", "2a", 0, 0, 0], ["Y", "2a", 0, 0, 0.2847], ["Al", "2a", 0, 0, 0.6378], ["O", "2a", 0, 0, 0.4735], ["O", "2a", 0, 0, 0.8108], ["O", "4b", 0, 0.5, 0.1487]], "relaxed_in": "r²SCAN", "starting_structure": "a calculated one from the Materials Project"}, "ground_state": {"method": "r²SCAN", "program": "dft", "energy_above_hull_meV_per_atom": 16, "magnetic_order": "none"}, "notes_on_the_results": {"notes": ["The bands are r²SCAN's, corrected by a fit to HSE06's own levels at 60 k-points. Near the edges the fit misses a point that is left out of it by about 4 meV, on average.", "The bands have a gap of 5.14 eV, against a gap of 4.09 eV in r²SCAN with spin–orbit coupling.", "Within 0.3 eV of their top, the valence bands have maxima at the zone-boundary point k = (0.5, 0.5, 0) (one valley) and at the zone-boundary point k = (0.5, 0.5, 0) (2 valleys, 0.15 eV lower). Here k is in the reciprocal axes of the conventional cell. Valleys with a barrier of under 15 meV between them count as one.", "The values without an axis are for grains of all orientations side by side. It can conduct under 5% as well along c as it does at best, so the coefficient there is of little use.", "The highest power factor is sought among the dopings of 10¹⁷ to 10²¹ per cm³ that give the coefficient the carriers' own sign, and leave the Fermi level within 0.5 eV of the gap. At 600 and 900 K it is still rising at one of those limits."]}, "run_times": {"this_property": ["r²SCAN+SOC single point with band energies, 2 runs (7 atoms, 147 k-points): 5 s (bands at 92 k-points) and 6 s (bands at 60 k-points) on 16 vCPUs.", "r²SCAN+SOC single point with band energies, 3 runs (7 atoms, 147 k-points): from 16 s (bands at 12 k-points) to 21 s (bands at 32 k-points) on 4 vCPUs (Intel Xeon), summing to 55 s.", "Gaussian-process model of a hybrid's correction to the bands, 3 runs: 1 to 2 s each on 4 vCPUs (Intel Xeon), summing to 4 s.", "HSE06+SOC single point with band energies, 2 runs (7 atoms, 75 k-points, light settings): 51 s (bands at 20 k-points) and 57 s (bands at 28 k-points) on 16 vCPUs (Intel Xeon).", "BoltzTraP2, band interpolation and Boltzmann transport (7 atoms, 14 bands, 157 irreducible k-points): 9 s on 4 vCPUs (Intel Xeon).", "BoltzTraP2, band interpolation and search for valleys (7 atoms, 14 bands, 157 irreducible k-points): 4 s on 4 vCPUs (Intel Xeon).", "Together these used 37 vCPU-minutes."]}}